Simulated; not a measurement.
{"formula": "Ca3LaPd2", "space_group": "Pmc2_1", "property": "electric field gradients and quadrupole couplings", "method": {"name": "r²SCAN", "program": "our DFT code", "known_error": "In our tests on 74 crystals, 83 quadrupole couplings of various elements lay typically 10% from the measured ones, and within 25% four times in five, though small ones can be far off."}, "notes": ["The gradients are for atoms at rest. Vzz is the tensor's principal value of largest size. A coupling is the size of eQVzz/h, for the isotope's tabulated quadrupole moment Q (Stone, IAEA, INDC(NDS)-0833, 2021). A site's number counts its element's sites in the structure's order."], "caution": "Some of these results are doubtful; see the notes after them.", "values": {"sites": {"Ca1": {"Vzz_1e21_V_per_m2": 0.87, "asymmetry": 0.23, "isotope": "43Ca", "quadrupole_coupling_size_MHz": 0.857, "highest_NQR_line_MHz": 0.183}, "Ca2": {"Vzz_1e21_V_per_m2": 1.24, "asymmetry": 0.65, "isotope": "43Ca", "quadrupole_coupling_size_MHz": 1.22, "highest_NQR_line_MHz": 0.25}, "Ca3": {"Vzz_1e21_V_per_m2": -1.39, "asymmetry": 0.08, "isotope": "43Ca", "quadrupole_coupling_size_MHz": 1.37, "highest_NQR_line_MHz": 0.294}, "La": {"Vzz_1e21_V_per_m2": 4.61, "asymmetry": 0.53, "Vzz_axis": "towards a neighbouring Pd", "isotope": "139La", "quadrupole_coupling_size_MHz": 23.0, "highest_NQR_line_MHz": 4.78}, "Pd1": {"Vzz_1e21_V_per_m2": -6.82, "asymmetry": 0.16, "isotope": "105Pd", "quadrupole_coupling_size_MHz": 109, "highest_NQR_line_MHz": 32.5}, "Pd2": {"Vzz_1e21_V_per_m2": -2.96, "asymmetry": 0.08, "isotope": "105Pd", "quadrupole_coupling_size_MHz": 47.3, "highest_NQR_line_MHz": 14.2}}}, "structure": {"cell": {"a": 4.598, "b": 9.462, "c": 7.673}, "sites": [["Ca", "2a", 0, 0.0834, 0], ["Ca", "2a", 0, 0.3128, 0.3791], ["Ca", "2b", 0.5, 0.1715, 0.6655], ["La", "2b", 0.5, 0.4173, 0.0377], ["Pd", "2a", 0, 0.369, 0.7732], ["Pd", "2b", 0.5, 0.1475, 0.2579]], "relaxed_in": "r²SCAN", "starting_structure": "a calculated one from the Alexandria database"}, "ground_state": {"method": "r²SCAN", "program": "our DFT code", "energy_above_hull_meV_per_atom": 58, "magnetic_order": "none"}, "notes_on_the_results": {"notes": ["The gradient at Pd1 and Pd2 is what is left of large parts that cancel. In our repeats of gradients over 0.3 × 10²¹ V/m² that passed our other checks, our DFT code's and VASP's sizes differed by over a quarter at 3 of 36 sites of Pd and 12 of 55 of Pt.", "At Ca1, Ca2, Ca3, Pd1 and Pd2, a coarser mesh of k-points may change the gradient by up to a quarter, or by 0.04 × 10²¹ V/m² where it is small."]}, "run_times": {"this_property": ["Our DFT code, r²SCAN single point with electric field gradients, 2 runs (12 atoms): 24 s (588 k-points) and 30 s (280 k-points) on 16 vCPUs."]}}